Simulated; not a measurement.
{"formula": "Fe2Rh6Ir", "space_group": "C2/m", "property": "Bader charges", "method": {"name": "r²SCAN, with Bader's analysis of the density", "program": "our DFT code", "known_error": "In our tests on over 100 crystals, our DFT code's and VASP's mean charges of an element differed by 0.01 e in the median, and by about 0.3 e at most, in perchlorates, where our DFT code's match a calculation with all the electrons."}, "notes": ["Sites are numbered by element in the order of the structure's list, and are given only where an element's atoms differ by 0.05 e or more.", "A Bader charge is not an oxidation state: in a salt it's usually smaller, and in an alloy it also counts how the atoms share the space.", "Our own script averages the atoms' charges, and gives any maximum of the density on a bond between two like atoms of a non-metal or metalloid to those atoms.", "Electrons between the atoms, as in an electride, count as an atom's unless the density has a maximum there.", "The values leave out spin–orbit coupling.", "The remaining notes are on the crystal's structure and ground state.", "r²SCAN puts the magnetic metals Cr, Fe and Co too low in energy beside many of their compounds, so one that has been made can seem unstable, most of all where that element is among its competing phases.", "r²SCAN can give a metal moments that are too large, or that the real one lacks, and can choose the wrong order."], "structure": {"cell": {"a": 13.905, "b": 2.697, "c": 7.204, "beta": 115.38}, "sites": [["Fe", "4i", 0.1471, 0, 0.6632], ["Rh", "4i", 0.19, 0, 0.3332], ["Rh", "4i", 0.3339, 0, 0.0052], ["Rh", "4i", 0.48, 0, 0.6629], ["Ir", "2a", 0, 0, 0]], "relaxed_in": "r²SCAN", "starting_structure": "a calculated one from the Alexandria database"}, "values": {"mean_charges_e": {"Fe": 0.67, "Rh": -0.2, "Ir": -0.16}, "charges_of_unlike_sites_e": {"Rh1": -0.18, "Rh2": -0.17, "Rh3": -0.24}, "mean_basin_volumes_Å3": {"Fe": 10.2, "Rh": 14.4, "Ir": 15.1}}, "ground_state": {"method": "r²SCAN", "program": "our DFT code", "energy_above_hull_meV_per_atom": 73, "magnetic_order": "antiferromagnetic"}, "run_times": {"this_property": ["Our DFT code, r²SCAN single point with Bader charges (18 atoms, 432 k-points, spin-polarised): 83 s on 16 vCPUs (AMD EPYC)."]}}